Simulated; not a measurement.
{"property": "core-level binding energies and their shifts (XPS)", "surface": "bare C54-TiSi₂(001)", "species": "HfI4 (hafnium tetraiodide), adsorbed whole. Its Hf is bonded to 2 Si and 2 Ti of the surface; 4 of its I are each bonded to 1 Ti of the surface.", "structure_from": "r²SCAN+rVV10 in our DFT code relaxed it, after a search with a learned potential. It's the lowest structure found in which the adsorbate stays whole, and its reactions, which may lead lower, weren't searched for. In that functional it lies at -4.85 eV from the clean slab and the free adsorbate.", "series": ["Core levels after adsorption of compounds of Hf on bare C54-TiSi₂(001), changing the ligands", "Core levels after adsorption of the compounds MI4 on bare C54-TiSi₂(001), changing the central atom M", "Core levels after adsorption of HfI4 on bare silicides and aluminides, changing the compound"], "slab": "The slab was cut from the bulk crystal, with 4 atomic layers. The lowest 2 are held at the bulk's places. Here its cell has 32 Ti, 64 Si, Hf and 4 I in all, on 1.57 nm², which makes 0.64 of the added species per nm². This four-layer slab takes a slight (2×1) distortion, which is calculated and not a measured one. The clean face is metastable, as a rearranged form of a slab of 96 atoms lies about 1.1 eV lower in r²SCAN+rVV10.", "definition": "A binding energy is the energy that takes one electron out of that atom's core shell, with the other electrons relaxed and the nuclei held, as in the main line of an X-ray photoelectron spectrum (XPS). It counts from the Fermi level. For a shift from a gas, the clean face's work function is added. A shift is this line less the other, so that a positive one is a higher binding energy. Its initial-state part is the change in the depth of the shell's Kohn–Sham level without a hole, and its final-state part is the rest, which is negative where the hole is better screened. Satellites, multiplets and vibrations are left out.", "method": "Plane-wave PAW DFT in VASP 6.6.1, in r²SCAN, RPBE and PBEsol, all on that one structure, with a cutoff of 450 eV, real-space projectors, Gaussian smearing of 0.15 eV, a Γ-centred 3×3 mesh, and the Coulomb kernel cut off across the vacuum. The PAW files are Ti_sv, Si_GW, Hf_sv_GW and I. Each energy is the difference of two self-consistent total energies, with and without the hole (ΔSCF). The hole is spherical and has no spin, and the rest of the core is frozen. The runs have no spin. The electron goes to the Fermi level. Our own classical correction, for a charge and its mirror image with the calculated dipole, takes out the repulsion of the hole's periodic images. Charges are Bader's, from critic2, and count the hole's own. They're only a rough guide to a shift, since a hole makes its atom's basin swell, and the border between two atoms of one element moves easily. So a species' gain of Bader electrons overstates what the hole draws from the slab, most of all where its atom is bonded to the surface. A bond here is a distance within about 0.4 Å of the sum of two covalent radii.", "scale": "The calculation gives only differences, so each functional is made to match one measured line of each element, which no shift depends on: Hf 4f7/2 at 14.2 eV from the Fermi level in hafnium (as given by the X-Ray Data Booklet); I 3d5/2 at 627.56 eV in HI gas (as given by Beach, 1985); Ti 2p3/2 at 453.8 eV from the Fermi level in titanium (as given by the X-Ray Data Booklet); Si 2p3/2 at 107.1 eV in SiH4 gas (our estimate from the 107.3 eV that Ozaki et al., 2016 give for Si 2p, which we take for the doublet's centre).", "known_errors": "Our lab check was on faces of metals, clean and with atoms or small molecules. r²SCAN missed 19 measured shifts of the substrate's own top atoms by 0.07 eV on average, or 20% of their mean size (RPBE by 0.06 eV and PBEsol by 0.06 eV), and by 0.1 at most, and had the right sign in 15 of the 15 of 0.2 eV or more. It missed 34 binding energies by 0.20 eV on average, or 0.05% (RPBE by 0.26 eV and PBEsol by 0.27 eV), and by 0.7 at most. In a change of those from one species or surface to another it missed by 0.29 eV, or 23% of the changes' mean size. That met our own marks. It had no case like this one, with such a species on this sort of substrate, so these values' errors may be larger. A transition metal's own line in a compound is less sure: r²SCAN missed 6 measured shifts of Ti, Cr, Fe and Co between gases by 0.45 eV on average, or 18% (HSE06 by 0.30 eV). The scale of Hf and Ti is set in a metallic crystal, and carries over to other materials less well. On such scales r²SCAN's binding energies of gases were off from measurements by -0.1 to +0.1 eV for Sn, -1.2 to -0.3 eV for Ti, -1.1 to -0.3 eV for Cr, +0.3 to +0.4 eV for Fe and +0.2 to +0.9 eV for Co (at most 0.3%), and no other element was tested. A distance between such a line and another element's has that error too, and shifts between like compounds should be surer. On the molecules by which we chose the PAW files, r²SCAN's shifts differed on average from those of all-electron PySCF, whose whole core relaxes, by 0.04 eV for Hf (2%; 3 molecules; 0.25 eV in the final-state part alone), 0.05 eV for I (1%; 3 molecules; 0.32 eV in the final-state part alone), 0.09 eV for Ti (3%; 3 molecules; 0.10 eV in the final-state part alone) and 0.18 eV for Si (7%; 6 molecules; 0.11 eV in the final-state part alone). In tests on Al, Cu or Ru, a line moved by 0.02 eV on average and 0.07 at most with the holes twice as far apart, at the same coverage (6 holes, in PBEsol); by 0.01 eV on average and 0.02 at most with a finer k-mesh (6 holes, in PBEsol); by 0.04 eV on average and 0.14 at most with a cutoff of 600 eV and exact projectors (6 holes, in r²SCAN). At the top of a tall species the holes' distance moved one by 0.11 eV. No thicker slab of a metal was tested. No shift of a surface species from a free molecule was checked against measurements, and such a one also has the error of the face's vacuum level. The lines are for this coverage, and include the field of the species in the other cells. In three PBEsol tests outside metals, a quarter of the coverage moved a line by 0.14 to 0.37 eV, or 14 to 27% of the species' change to the vacuum level. A line also depends on its structure: bonds 0.02 Å shorter moved one molecule's Hf 4f by 0.22 eV.", "substrate": {"about": "Its own lines are of a hole in a supercell of 108 atoms of the bulk crystal, at the slab's calculated lattice. The scales' crystals have lattices of their own, so even a pure metal's line can differ a little from the one that sets its scale.", "binding_energy_eV": {"Ti 2p3/2": {"r²SCAN": 453.35, "RPBE": 453.39, "PBEsol": 453.36}, "Si 2p3/2": {"r²SCAN": 98.97, "RPBE": 99.08, "PBEsol": 99.16}}, "clean_face's_work_function_eV": {"r²SCAN": 3.76, "RPBE": 3.66, "PBEsol": 3.84}, "work_function_with_the_species_in_r²SCAN_eV": 4.15}, "lines": [{"line": "Hf 4f7/2", "atom": "Hf1", "which_is": "Hf in HfI4, bonded to 4 I, and to 2 Si and 2 Ti of the surface", "atoms_like_it_with_itself": 1, "bond_lengths_ang": {"I": [2.82, 2.82, 3.06, 3.06], "surface Si": [2.59, 2.59], "surface Ti": [3.23, 3.23]}, "height_over_the_clean_face's_outermost_heavy_atom_ang": 2.2, "binding_energy_eV": {"r²SCAN": 15.15, "RPBE": 15.07, "PBEsol": 15.03}, "shifts": [{"from": "free HfI4's Hf bonded to 4 I", "eV": {"r²SCAN": -4.38, "RPBE": -4.19, "PBEsol": -4.08}, "initial-state_part_in_r²SCAN_eV": -2.04, "final-state_part_in_r²SCAN_eV": -2.34}], "in_r²SCAN": {"bader_charge_without_and_with_the_hole_e": [1.52, 1.01], "species'_gain_of_bader_electrons_with_the_hole": 1.29, "correction_for_the_hole's_images_already_included_eV": 0.0}}, {"line": "I 3d5/2", "atom": "I2", "which_is": "I in HfI4, bonded to Hf, and to Ti of the surface", "atoms_like_it_with_itself": 4, "bond_lengths_ang": {"Hf": [3.06], "surface Ti": [2.94]}, "height_over_the_clean_face's_outermost_heavy_atom_ang": 2.8, "binding_energy_eV": {"r²SCAN": 619.72, "RPBE": 619.77, "PBEsol": 619.79}, "shifts": [{"from": "free HfI4's I bonded to Hf", "eV": {"r²SCAN": -2.82, "RPBE": -2.79, "PBEsol": -2.68}, "initial-state_part_in_r²SCAN_eV": -0.74, "final-state_part_in_r²SCAN_eV": -2.08}], "in_r²SCAN": {"bader_charge_without_and_with_the_hole_e": [-0.58, -0.03], "species'_gain_of_bader_electrons_with_the_hole": 0.6, "range_of_the_like_atoms'_initial-state_shifts_from_this_one_eV": [0.0, 0.25], "correction_for_the_hole's_images_already_included_eV": -0.01}}, {"line": "Ti 2p3/2", "atom": "Ti3", "which_is": "surface Ti bonded to 8 Si, and to I and Hf of the species", "atoms_like_it_with_itself": 2, "bond_lengths_ang": {"Si": "2.58 to 2.88", "species I": [2.84], "species Hf": [3.23]}, "height_over_the_clean_face's_outermost_heavy_atom_ang": 0.0, "binding_energy_eV": {"r²SCAN": 453.9, "RPBE": 453.89, "PBEsol": 453.86}, "shifts": [{"from": "the substrate's own line", "eV": {"r²SCAN": 0.55, "RPBE": 0.5, "PBEsol": 0.5}, "initial-state_part_in_r²SCAN_eV": 0.86, "final-state_part_in_r²SCAN_eV": -0.31}], "in_r²SCAN": {"bader_charge_without_and_with_the_hole_e": [1.28, 0.86], "correction_for_the_hole's_images_already_included_eV": 0.0}}, {"line": "Si 2p3/2", "atom": "Si4", "which_is": "surface Si bonded to Si and 4 Ti, and to Hf of the species", "atoms_like_it_with_itself": 2, "bond_lengths_ang": {"Si": [2.47], "Ti": [2.57, 2.67, 2.78, 2.81], "species Hf": [2.59]}, "height_over_the_clean_face's_outermost_heavy_atom_ang": 0.0, "binding_energy_eV": {"r²SCAN": 98.93, "RPBE": 99.04, "PBEsol": 99.13}, "shifts": [{"from": "the substrate's own line", "eV": {"r²SCAN": -0.04, "RPBE": -0.04, "PBEsol": -0.02}, "initial-state_part_in_r²SCAN_eV": -0.03, "final-state_part_in_r²SCAN_eV": -0.01}], "in_r²SCAN": {"bader_charge_without_and_with_the_hole_e": [-0.67, -1.18], "correction_for_the_hole's_images_already_included_eV": 0.0}}, {"line": "Ti 2p3/2", "atom": "Ti5", "which_is": "surface Ti bonded to 8 Si, and to I of the species", "atoms_like_it_with_itself": 2, "bond_lengths_ang": {"Si": "2.59 to 2.86", "species I": [2.94]}, "height_over_the_clean_face's_outermost_heavy_atom_ang": 0.1, "binding_energy_eV": {"r²SCAN": 453.98, "RPBE": 453.95, "PBEsol": 453.92}, "shifts": [{"from": "the substrate's own line", "eV": {"r²SCAN": 0.63, "RPBE": 0.56, "PBEsol": 0.56}, "initial-state_part_in_r²SCAN_eV": 0.94, "final-state_part_in_r²SCAN_eV": -0.31}], "in_r²SCAN": {"bader_charge_without_and_with_the_hole_e": [1.28, 0.88], "correction_for_the_hole's_images_already_included_eV": 0.0}}], "agreement_of_the_functionals": {"shifts_whose_sign_they_agree_on": 4, "shifts_whose_sign_they_disagree_on": 0, "other_shifts_within_0.1_eV_of_zero_in_one_or_more": 1, "their_mean_span": "0.11 eV, or 7% of the shifts' mean size"}, "clean_face's_top_atoms'_binding_energies_in_r²SCAN_eV": ["Si bonded to 2 Si and 4 Ti, 0.1 Å deep: 99.04", "Ti bonded to 8 Si, 0.1 Å deep: 453.74", "Ti bonded to 10 Si, 2.2 Å deep: 453.35", "Ti bonded to 10 Si, 2.1 Å deep: 453.68", "Si bonded to 2 Si and 5 Ti, 2.2 Å deep: 99.11"], "structure": {"about": "In Å, with z along the outward normal. The atoms with lines are numbered, and the rest of the species and the slab's nearest atoms follow.", "cell_ang": [[12.547, 0.0, 0.0], [-1.763, 12.492, 0.0], [0.0, 0.0, 20.0]], "atoms": ["Hf1 0.00 0.00 0.00", "I2 2.90 -0.76 0.59", "Ti3 -0.45 -2.35 -2.17", "Si4 1.32 -0.17 -2.22", "Ti5 -4.02 0.77 -2.13", "I -0.66 -2.67 0.64", "I 0.66 2.67 0.64", "I -2.90 0.76 0.59", "Si 0.91 1.03 -4.33", "Ti 1.79 -1.57 -4.32", "Si -0.91 -1.04 -4.33", "Si 0.02 -3.67 -4.33", "Si -1.32 0.17 -2.22", "Si -3.25 -1.69 -2.32", "Si -4.50 2.06 -4.36", "Si -3.57 -0.50 -4.38", "Si -4.86 3.26 -2.27", "Ti 0.45 2.35 -2.17", "Si 3.25 1.69 -2.32", "Si -5.84 -1.24 -2.21", "Si -6.70 1.24 -2.21", "Ti 4.02 -0.77 -2.12", "Si -2.13 -4.57 -2.29", "Si 0.44 -5.02 -2.21", "Si 2.29 -3.03 -2.32", "Si -2.28 3.03 -2.32", "Si 3.57 0.50 -4.38", "Ti -2.71 -3.13 -4.34", "Ti -1.78 1.56 -4.32", "Ti -6.27 0.00 -4.40"]}, "run_times": ["the ground state of a slab in VASP, in PBEsol and then RPBE and then r²SCAN (101 atoms): 4,366 s on 16 vCPUs (AMD EPYC).", "a core hole of a slab in VASP, in PBEsol and then RPBE and then r²SCAN, 5 runs (101 atoms): 3,497 to 5,977 s each on 16 vCPUs (AMD EPYC, Intel Xeon)."]}